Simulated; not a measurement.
{"formula": "Ti3CNS", "space_group": "P-3m1", "property": "relaxed structure and formation energy", "method": {"name": "r²SCAN", "program": "dft", "known_error": "On compounds other than oxides and halides in our tests, it missed measured formation enthalpies by 0.06 eV per atom and volumes by 1.6% on average. Its competing phases and elements may have used any of our builds. Put on one zero, their energies agreed within 0.13 meV per atom in nine of ten, but about one magnetic run in fifty ended in another state."}, "notes": ["A learned potential took the relaxation's first steps, and DFT finished it. No distortion of lower symmetry was looked for, except any that an order of spins or orbitals brings, so the crystal may be unstable against one.", "The hull is built from a list of measured and predicted phases of these elements, in the same method. Most of those were relaxed by a learned potential and then loosely by DFT, which in a few left the potential's cell as it was.", "In our tests the cohesive energies of 22 transition metals missed by 0.4 eV per atom on average, and a compound carries its elements' errors in proportion.", "The states at the Fermi level are averaged over about 0.1 eV.", "A label such as Ti1 counts that element's sites, in the structure's order.", "Our list of phases has no other structure of this formula, so none was compared."], "structure": {"cell": {"a": 3.127, "c": 16.164}, "sites": [["Ti", "1a", 0, 0, 0], ["Ti", "1b", 0, 0, 0.5], ["Ti", "2d", "1/3", "2/3", 0.1431], ["Ti", "2d", "1/3", "2/3", 0.3556], ["C", "2d", "1/3", "2/3", 0.5785], ["N", "2d", "1/3", "2/3", 0.9263], ["S", "2c", 0, 0, 0.2474]], "relaxed_in": "r²SCAN", "before_relaxation": {"source": "a calculated one from the Open Quantum Materials Database", "space_group": "P-3m1", "cell": {"a": 3.125, "c": 16.213}, "sites": [["Ti", "1a", 0, 0, 0], ["Ti", "1b", 0, 0, 0.5], ["Ti", "2d", "1/3", "2/3", 0.1434], ["Ti", "2d", "1/3", "2/3", 0.3555], ["C", "2d", "1/3", "2/3", 0.578], ["N", "2d", "1/3", "2/3", 0.9264], ["S", "2c", 0, 0, 0.2477]]}}, "values": {"formation_energy_eV_per_atom": -1.516, "energy_above_hull_meV_per_atom": 83, "cohesive_energy_eV_per_atom": 6.42, "band_gap_eV": 0.0, "states_at_fermi_level_per_eV_per_atom": 0.42, "unenhanced_sommerfeld_coefficient_mJ_per_K2_per_mol_of_atoms": 0.99, "density_g_per_cm3": 4.89, "volume_Å3_per_atom": 11.41, "magnetic_order": "none", "dimensions_of_bonding": 3, "is_polar": false, "nearest_neighbours_Å": {"Ti–C": 2.1, "Ti–N": 2.13, "Ti–S": 2.47}, "neighbours": {"Ti1": "6 N at 2.16 Å and 12 Ti (6 at 2.93 and 6 at 3.13 Å) [TiN₆ octahedron]", "Ti2": "6 C at 2.21 Å and 12 Ti (6 at 2.95 and 6 at 3.13 Å) [TiC₆ octahedron]", "Ti3": "3 N at 2.13 Å, 3 S at 2.47 Å and 10 Ti (3 at 2.93, 6 at 3.13 and 1 at 3.44 Å) [TiN₃S₃ octahedron, angles 79 to 95°]", "Ti4": "3 C at 2.10 Å, 3 S at 2.51 Å and 10 Ti (3 at 2.95, 6 at 3.13 and 1 at 3.44 Å) [TiC₃S₃ octahedron, angles 77 to 96°]", "C": "6 Ti (3 at 2.10 and 3 at 2.21 Å)", "N": "6 Ti (3 at 2.13 and 3 at 2.16 Å)", "S": "6 Ti (3 at 2.47 and 3 at 2.51 Å)"}, "lowest_mixture_of_other_formulas": [{"formula": "Ti2CS", "space_group": "P6_3/mmc", "share_of_atoms": 0.667, "formation_energy_eV_per_atom": -1.427, "structure_is_from": "the Materials Project"}, {"formula": "TiN", "space_group": "Fm-3m", "share_of_atoms": 0.333, "formation_energy_eV_per_atom": -1.943, "structure_is_from": "the Materials Project"}], "energy_above_that_mixture_meV_per_atom": 83}, "notes_on_the_results": {"notes": ["Through its 0 to 6 C, 0 to 6 N and 0 to 3 S, each Ti shares a face with 0 to 1 Ti, edges with 9 to 12 Ti, and corners with 6 to 9 Ti (Ti–N/C/S–Ti 138 to 178°).", "The formation energy is relative to ω-Ti (lower in r²SCAN than its usual form), graphite, N₂ molecules and orthorhombic S₈.", "No lower state came from starting with parallel or opposed spins. The first, coarse run had moments, which died in the relaxation."]}, "run_times": {"relaxation_and_ground_state": ["The learned potential PET-MAD, first guess at the structure, which DFT may not use (12 atoms): 18 s on 4 vCPUs (AMD EPYC).", "r²SCAN single point, 7 runs (12 atoms): from 9 s (98 k-points, spin-polarised) to 35 s (288 k-points, spin-polarised, light settings) on 4 vCPUs (Intel Xeon), summing to 2.2 min.", "r²SCAN single point, 3 runs (24 atoms, 144 k-points, spin-polarised, light settings): 8 to 51 s each on 16 vCPUs, summing to 1.7 min.", "r²SCAN relaxation, 2 runs (12 atoms, 288 k-points, spin-polarised, 6 steps): 10 to 11 s each on 16 vCPUs (AMD EPYC).", "r²SCAN single point with band energies (12 atoms, 441 k-points, bands at 192 k-points): 7 s on 16 vCPUs (AMD EPYC).", "Together these used 45 vCPU-minutes."]}}